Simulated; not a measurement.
{"series": "CH2C(CH2)NCHC* → CH2C(CH2)N* + CHC* on NiSi₂(111)", "what_changes": "the layer that covers the face", "about": "These values are gathered from the members' own records, and the series may have further members that aren't given here. A pair of members is compared in the methods that have both. The methods disagree on it if two put it in opposite orders, each by more than any stated margin, and it's otherwise too close to tell if one is within that margin. Signs are counted likewise. A percentage is null where the mean size is within the margin. Agreement between methods doesn't show that they're right.", "quantities": [{"quantity": "the top above the reactants, in eV", "methods_and_checks": ["Plane-wave PAW DFT. rev-vdW-DF2 made the structures and vibrations, from starts that learned potentials proposed, and r²SCAN+rVV10, optB88-vdW and RPBE are single points on those structures. optB88-vdW is close kin to rev-vdW-DF2, so their agreement shows little. RPBE has no dispersion, so it binds large fragments too weakly, to the slab and to each other. A star marks what is adsorbed. Energies are electronic, with no zero-point energy unless they say so. PET-MAD ran with D3 dispersion. A covered cell keeps its whole layer, and no barrier to getting through that is counted. Against 15 barriers of small molecules on Ru, Rh, Ir and NiAl, derived from measurements (three are those of functionals that match molecular beams, one of them RPBE), the mean absolute error was 0.41 eV (46% of the mean size) in rev-vdW-DF2, 0.50 (55%) in r²SCAN+rVV10, 0.35 (39%) in optB88-vdW and 0.16 (18%) in RPBE. On average rev-vdW-DF2 put the 7 from the gas 0.56 eV (77%) too low, the 5 splittings on the surface 0.29 eV (31%) too low and the 3 recombinations 0.28 eV (22%) too high. In rev-vdW-DF2, 29 differences between them of over 0.2 eV (0.87 on average) were 58% off, and 86% had the right sign. So rev-vdW-DF2 missed our pass mark (0.2 eV and 25%, with differences under 50% off and 85% right in sign). RPBE met it. Trends between faces are barely tested. No measured case had a halogen, a precursor or a large ligand, or was on Mo or a silicide. That check is of clean faces. Among spectators only two values were checked, water's binding among O on Ru and CO's barrier to burning among O on Rh (with 0.44 of a layer, against the measured 0.5), and the mean absolute error was 0.18 eV (20% of the mean size) in rev-vdW-DF2, 0.33 (37%) in r²SCAN+rVV10, 0.18 (21%) in optB88-vdW and 0.27 (30%) in RPBE. These are too few for a pass."], "members": [{"member": "none", "rev-vdW-DF2": 1.46, "r²SCAN+rVV10": 1.45, "optB88-vdW": 1.36, "RPBE": 1.43}, {"member": "Si*, 18 in the cell, or 15.6 a nm²", "note": "Its own record lists doubts.", "rev-vdW-DF2": 1.37, "r²SCAN+rVV10": 1.49, "optB88-vdW": 1.25, "RPBE": 1.34}], "agreement": {"margin": 0.05, "all methods but RPBE": {"on_each_member's_sign": {"agree": 2, "disagree": 0}, "on_each_pair's_order": {"agree": 0, "disagree": 0, "too_close_to_tell": 1}}, "all methods": {"on_each_member's_sign": {"agree": 2, "disagree": 0}, "on_each_pair's_order": {"agree": 0, "disagree": 0, "too_close_to_tell": 1}}, "r²SCAN+rVV10 against rev-vdW-DF2": {"on_each_member's_sign": {"agree": 2, "disagree": 0}, "on_each_pair's_order": {"agree": 0, "disagree": 0, "too_close_to_tell": 1}, "mean_difference": 0.055, "mean_absolute_difference_as_percent_of_the_mean_size": 4.6, "mean_absolute_difference_in_changes_between_members_as_percent_of_their_mean_size": 144.4}, "optB88-vdW against rev-vdW-DF2": {"on_each_member's_sign": {"agree": 2, "disagree": 0}, "on_each_pair's_order": {"agree": 1, "disagree": 0}, "mean_difference": -0.11, "mean_absolute_difference_as_percent_of_the_mean_size": 7.8, "mean_absolute_difference_in_changes_between_members_as_percent_of_their_mean_size": 22.2}, "RPBE against rev-vdW-DF2": {"on_each_member's_sign": {"agree": 2, "disagree": 0}, "on_each_pair's_order": {"agree": 1, "disagree": 0}, "mean_difference": -0.03, "mean_absolute_difference_as_percent_of_the_mean_size": 2.1, "mean_absolute_difference_in_changes_between_members_as_percent_of_their_mean_size": 0.0}}}]}